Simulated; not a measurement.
{"formula": "AuOF", "space_group": "R-3", "property": "point defect", "of": {"defect": "F on O's site"}, "method": {"name": "HSE06 supercell at one k-point, with the atoms held where r²SCAN left them after a search in PBEsol, and corrected for its size", "program": "VASP 6.6.1, with our DFT code for the band gap and the permittivities, and pydefect 0.10.1 for the correction"}, "notes": ["Charges from +1 to −1 were calculated, in a supercell of 72 atoms whose images lie 11.3 Å apart. There, at one mean-value k-point, away from Γ, VASP relaxed nine defect structures with PBEsol, and then, with r²SCAN, the best at each charge that the defect held. A relaxation stops, often at its first step in the second functional, once it is predicted to gain under 4 meV more in the first or 8 meV in the second, and that gain is counted. One that runs out of steps may have up to 50 meV left. The size correction (after Kumagai and Oba) uses a static permittivity of 4.9 to 5.1 by axis.", "Only the nearest neighbours are listed, so longer bonds may be left out.", "The remaining notes are on the crystal's structure and ground state.", "In our tests on compounds of Rh, Ir, Pd, Pt or Au with oxygen or a halogen, the gap in r²SCAN was typically 30 to 50% narrower than HSE06's, which may itself be too wide."], "caution": "Some of these results are doubtful; see the notes after them.", "values": {"host_band_gap_eV": 3.23, "stable_charges": [1, 0, -1], "transition_levels": [{"charges": "+1/0", "above_valence_band_eV": 2.0, "below_conduction_band_eV": 1.23}, {"charges": "0/-1", "above_valence_band_eV": 3.21, "below_conduction_band_eV": 0.02}]}, "structure": {"cell": {"a": 13.35, "c": 6.239}, "sites": [["Au", "18f", 0.0537, 0.4658, 0.1795], ["O", "18f", 0.0054, 0.5837, 0.1201], ["F", "18f", 0.0725, 0.2136, 0.7899]], "relaxed_in": "r²SCAN", "starting_structure": "a guess, made by putting other elements into another crystal's structure, and relaxing or resizing it with learned potentials"}, "ground_state": {"method": "r²SCAN", "program": "our DFT code", "energy_above_hull_meV_per_atom": 0, "magnetic_order": "none"}, "notes_on_the_results": {"notes": ["VASP then ran HSE06 on three of the defect's structures and on the perfect cell, with the atoms held. Those are the states that were stable in r²SCAN or might become so, and the hybrid hasn't tested any other charge. The valence-band top is the perfect cell's highest level, moved by r²SCAN's step from its k-point to the true top, and the gap of 3.2 eV is HSE06's by our DFT code. These values leave out spin–orbit coupling, which narrows the ground state's gap by 0.03 eV.", "As the Fermi level rises through the gap, the defect's charge goes from +1 to 0, then −1. (+1/0) lies 2.00 eV above the valence-band top and 1.23 eV below the conduction-band bottom. (0/−1) lies 3.21 eV above the valence-band top and 0.02 eV below the conduction-band bottom.", "Counting from the valence-band top, the study from r²SCAN's energies, in the same gap, has (+1/0) at 1.87 eV; (0/−1) at 2.82 eV.", "At a charge of +1, it has 3 Au at 2.07 to 2.14 Å, where O had 3 Au at 1.98 to 2.01 Å. At a charge of 0, with one unpaired electron and 49% of the atoms' spin on two Au, it has 3 Au at 2.07 to 2.20 Å, where O had 3 Au at 1.98 to 2.01 Å. At a charge of −1, it has 3 Au at 2.10 to 2.20 Å, where O had 3 Au at 1.98 to 2.01 Å.", "The level (0/−1) lies so near the conduction-band bottom that the charge −1 may not be stable. HSE06 often makes so wide a gap too narrow, by a few tenths of an eV or, in the widest, by over 2 eV, so levels may lie further from one edge or both than is given, and one just inside the true gap may be missed."], "on_the_method": {"known_error": "This sort of defect wasn't checked systematically, but donors' levels deeper than 0.1 eV were 0.3 eV from measured ones on average, and anion vacancies' 0.5 eV."}}, "run_times": {"this_property": ["Our DFT code, r²SCAN single point (18 atoms, 32 k-points): 9 s on 4 vCPUs (AMD EPYC).", "Our DFT code, HSE06 single point with band energies (18 atoms, 32 k-points, bands at 2 k-points): 71 s on 16 vCPUs (AMD EPYC).", "Our DFT code, r²SCAN single point with band energies (18 atoms, 80 k-points, bands at 4 k-points): 12 s on 4 vCPUs (AMD EPYC).", "Our DFT code, r²SCAN DFPT Γ-point phonons, permittivity and Born charges with their ground state (18 atoms, 54 k-points, further k-points of its own for the field's response): 44 s on 16 vCPUs (AMD EPYC).", "pydefect, finite-size charge corrections, 10 runs: 2 to 3 s each on 4 vCPUs (AMD EPYC), summing to 26 s.", "Its runs, timed or not, include those on the perfect crystal, and the semilocal search for the defect's structures."]}}